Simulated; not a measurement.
{"series": "Capture at the levels of Ba_Hf–N_O in monoclinic HfO₂", "what_changes": "the charge", "about": "These values are gathered from the members' own records, and the series may have further members that aren't given here. A pair of members is compared in the methods that have both. The methods disagree on it if two put it in opposite orders, each by more than any stated margin, and it's otherwise too close to tell if one is within that margin. Signs are counted likewise. A percentage is null where the mean size is within the margin. Agreement between methods doesn't show that they're right.", "quantities": [{"quantity": "the level above the valence band, in eV", "methods_and_checks": ["DFT, in supercells of 120 to 224 sites, with the screened hybrid HSE06, r²SCAN with 1/ε∞ of exact exchange (DD-r²SCAN), the middle-range hybrid HISS and plain r²SCAN. Each has its own band edges and its own curves, along the line between the two charges' minima. A small v is a vacancy. HSE06's levels passed their lab check, missing 55 measured ones, mostly in Si, Ge and GaN, by 0.13 eV on average (10% of the gap), while HISS's and r²SCAN's failed it. HSE06's differences within a host missed by 0.14 eV, nearly their own mean size, its only three in oxides were about 0.4 eV too shallow, and no gate oxide or silicon nitride was checked."], "members": [{"member": "(+3/+2)", "note": "Its own record has further notes. In Ba_Hf–N_O(+3), N has left its site. In Ba_Hf–N_O(+2), N has left its site.", "HSE06": 1.26, "DD-r²SCAN": 1.54, "HISS": 1.64, "r²SCAN": 0.54}, {"member": "(+2/+1)", "note": "Its own record has further notes. In Ba_Hf–N_O(+2), N has left its site. In Ba_Hf–N_O(+1), N has left its site.", "HSE06": 2.07, "DD-r²SCAN": 2.55, "HISS": 2.69, "r²SCAN": 1.25}, {"member": "(-1/-2)", "note": "Its own record has further notes. In Ba_Hf–N_O(-1), N has left its site.", "HSE06": 3.53, "DD-r²SCAN": 3.86, "HISS": 4.11, "r²SCAN": 2.61}], "agreement": {"margin": 0.03, "all methods": {"on_each_member's_sign": {"disagree": 0}, "on_each_pair's_order": {"disagree": 0}}, "DD-r²SCAN against HSE06": {"on_each_member's_sign": {"disagree": 0}, "on_each_pair's_order": {"disagree": 0}, "mean_difference": 0.363, "mean_absolute_difference_as_percent_of_the_mean_size": 15.9, "mean_absolute_difference_in_changes_between_members_as_percent_of_their_mean_size": 8.8}, "HISS against HSE06": {"on_each_member's_sign": {"disagree": 0}, "on_each_pair's_order": {"disagree": 0}, "mean_difference": 0.527, "mean_absolute_difference_as_percent_of_the_mean_size": 23.0, "mean_absolute_difference_in_changes_between_members_as_percent_of_their_mean_size": 10.6}, "r²SCAN against HSE06": {"on_each_member's_sign": {"disagree": 0}, "on_each_pair's_order": {"disagree": 0}, "mean_difference": -0.82, "mean_absolute_difference_as_percent_of_the_mean_size": 35.9, "mean_absolute_difference_in_changes_between_members_as_percent_of_their_mean_size": 8.8}}}, {"quantity": "the mean of the two charges' relaxation energies, in eV", "methods_and_checks": ["DFT, in supercells of 120 to 224 sites, with the screened hybrid HSE06, r²SCAN with 1/ε∞ of exact exchange (DD-r²SCAN), the middle-range hybrid HISS and plain r²SCAN. Each has its own band edges and its own curves, along the line between the two charges' minima. A small v is a vacancy. These missed their lab check: 20 in HSE06, mostly in GaN, were too large by 0.17 eV on average (53% of their mean), as an offset and not a factor, though changes within a host were good to 28%."], "members": [{"member": "(+3/+2)", "note": "Its own record has further notes. In Ba_Hf–N_O(+3), N has left its site. In Ba_Hf–N_O(+2), N has left its site.", "HSE06": 1.41, "DD-r²SCAN": 1.46, "HISS": 1.54, "r²SCAN": 1.22}, {"member": "(+2/+1)", "note": "Its own record has further notes. In Ba_Hf–N_O(+2), N has left its site. In Ba_Hf–N_O(+1), N has left its site.", "HSE06": 1.71, "DD-r²SCAN": 1.8, "HISS": 1.87, "r²SCAN": 1.55}, {"member": "(-1/-2)", "note": "Its own record has further notes. In Ba_Hf–N_O(-1), N has left its site. HSE06's, DD-r²SCAN's, HISS's and r²SCAN's rest on an extended curve.", "HSE06": 2.84, "HISS": 3.19, "r²SCAN": 2.53}]}, {"quantity": "the classical barrier to capturing an electron, in eV, where the level is in the gap and the curves give one under 2.5", "methods_and_checks": ["DFT, in supercells of 120 to 224 sites, with the screened hybrid HSE06, r²SCAN with 1/ε∞ of exact exchange (DD-r²SCAN), the middle-range hybrid HISS and plain r²SCAN. Each has its own band edges and its own curves, along the line between the two charges' minima. A small v is a vacancy. These missed their lab check: half of 16 in HSE06 were 0.12 to 2.3 eV where the measured activation energy is under 0.09, so a high one doesn't show that the real capture is slow."], "members": [{"member": "(+3/+2)", "note": "Its own record has further notes. In Ba_Hf–N_O(+3), N has left its site. In Ba_Hf–N_O(+2), N has left its site."}, {"member": "(+2/+1)", "note": "Its own record has further notes. In Ba_Hf–N_O(+2), N has left its site. In Ba_Hf–N_O(+1), N has left its site."}, {"member": "(-1/-2)", "note": "Its own record has further notes. In Ba_Hf–N_O(-1), N has left its site. DD-r²SCAN's rests on an extended curve.", "DD-r²SCAN": 0.05}]}, {"quantity": "the classical barrier to capturing a hole, in eV, where the level is in the gap and the curves give one under 2.5", "methods_and_checks": ["DFT, in supercells of 120 to 224 sites, with the screened hybrid HSE06, r²SCAN with 1/ε∞ of exact exchange (DD-r²SCAN), the middle-range hybrid HISS and plain r²SCAN. Each has its own band edges and its own curves, along the line between the two charges' minima. A small v is a vacancy. These missed their lab check: half of 16 in HSE06 were 0.12 to 2.3 eV where the measured activation energy is under 0.09, so a high one doesn't show that the real capture is slow."], "members": [{"member": "(+3/+2)", "note": "Its own record has further notes. In Ba_Hf–N_O(+3), N has left its site. In Ba_Hf–N_O(+2), N has left its site.", "HSE06": 0.0, "DD-r²SCAN": 0.0, "HISS": 0.0, "r²SCAN": 0.09}, {"member": "(+2/+1)", "note": "Its own record has further notes. In Ba_Hf–N_O(+2), N has left its site. In Ba_Hf–N_O(+1), N has left its site.", "HSE06": 0.06, "r²SCAN": 0.0}, {"member": "(-1/-2)", "note": "Its own record has further notes. In Ba_Hf–N_O(-1), N has left its site. HSE06's is not found, as the level stops moving.", "r²SCAN": 0.08}]}]}